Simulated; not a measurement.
{"formula": "ScVO4", "space_group": "I4_1/a", "property": "point defect", "of": {"defect": "Si on V's site"}, "method": {"name": "r²SCAN supercell at one k-point, searched from several starting structures in PBEsol, relaxed in VASP, given its energies by single points in our DFT code, corrected for its size, and set against HSE06's band edges", "program": "VASP 6.6.1 for the supercells' structures, with our DFT code for their energies, our DFT code for the band edges and the permittivity, and pydefect 0.10.1 for the correction", "known_error": "Twenty-four acceptors' levels were 0.26 eV from measured ones on average, and mostly too deep, and localised holes were up to 0.8 eV too deep; formation energies were 0.5 eV off for Schottky and Frenkel pairs, nearly all in halides, and a like calculation of neutral oxygen vacancies was 0.8 eV off. All those tests but the oxygen vacancies' had VASP's energies for the supercells, and not our DFT code's. The cells weren't relaxed again in our DFT code, which would usually change the energies only slightly. A capture's relaxation and emission peak are more sensitive to that."}, "notes": ["Charges from +1 to −1 were calculated, in a supercell of 96 atoms whose images lie 9.7 Å apart. There, at one mean-value k-point, away from Γ, VASP relaxed eight defect structures with PBEsol, and then, with r²SCAN, the best at each charge that the defect held. A relaxation stops, often at its first step in the second functional, once it is predicted to gain under 4 meV more in the first or 8 meV in the second, and that gain is counted. One that runs out of steps may have up to 50 meV left. The size correction (after Kumagai and Oba) uses a static permittivity of 16 to 25 by axis.", "The remaining notes are on the crystal's structure and ground state.", "In our tests on thirteen oxides of pentavalent V, the gap in r²SCAN was from 13% narrower than the measured one to 30% wider, and more often wider."], "caution": "Some of these results are doubtful; see the notes after them.", "structure": {"origin_choice": 2, "cell": {"a": 4.851, "c": 10.621}, "sites": [["Sc", "4a", 0, 0.25, 0.125], ["V", "4b", 0, 0.25, 0.625], ["O", "16f", 0.1617, 0.0111, 0.2928]], "relaxed_in": "r²SCAN", "starting_structure": "a calculated one from the Open Quantum Materials Database"}, "values": {"host_band_gap_eV": 3.98, "stable_charges": [1, 0, -1], "transition_levels": [{"charges": "+1/0", "above_valence_band_eV": null, "below_conduction_band_eV": null}, {"charges": "0/-1", "above_valence_band_eV": 0.87, "below_conduction_band_eV": 3.1, "kind": "hole localised at the defect"}], "formation_energy_with_fermi_level_at_valence_band_top_eV": {"+1": null, "0": 2.16, "-1": 3.04}, "formation_energy_with_fermi_level_in_mid_gap_eV": 1.05, "growth_for_these_energies": {"favours_the_defect": "most", "chemical_potentials_from_elements_at_0_K_eV": {"Si": -6.86, "V": -6.08}, "in_equilibrium_with": ["O₂ gas at 1000 K and 1 bar", "solid Sc₂Si₂O₇ from the Materials Project"]}, "unpaired_electrons": {"+1": null, "0": 1, "-1": 0}, "capture_of_a_carrier": {"charge_before": 0, "captures": "electron", "zero_phonon_line_eV": 3.11, "relaxation_energy_eV": 1.04, "mean_phonon_energy_meV": 61, "huang_rhys_factor": 16.9, "classical_barrier_to_nonradiative_capture_eV": 1.03, "emission_peak_if_radiative_eV": 2.07, "emission_width_at_300_K_eV": 0.65}}, "ground_state": {"method": "r²SCAN", "program": "our DFT code", "energy_above_hull_meV_per_atom": 24, "magnetic_order": "none"}, "notes_on_the_results": {"notes": ["Aligned by the mean electrostatic potential, HSE06's valence-band top lies 0.66 eV below r²SCAN's, and its conduction-band bottom 0.58 eV above r²SCAN's, whose gap is 2.74 eV with the supercell's settings. Unless it is said below, a deep level stays put while those edges move, so its depth changes by that edge's shift.", "The formation energies and levels are from single points in our DFT code with r²SCAN, at the same k-point, on the structures that VASP relaxed: the perfect cell's and the defect's at charges of +1, 0 and −1, and also as the trapped hole distorts it. The elements' energies are our DFT code's too, as the chemical potentials are. The structures, the spins, the orbitals that decide which states count and the relaxation that follows a capture are VASP's. So are r²SCAN's own gap and band edges above, and the energy by which the perfect crystal traps a carrier, which therefore compares only roughly with the energies here.", "The level (+1/0) isn't settled, since if the localised hole comes out too deep, it comes out too near the valence band. At the level (0/−1) the hole is localised on a single O (one with 2 Sc, 1 Si and 1 V neighbours). Its energy is taken from the orbital that it empties, in the distorted cell with that orbital filled, since r²SCAN would spread it out, and moves with the valence-band top from r²SCAN to HSE06.", "At a charge of −1, it has 4 O at 1.66 Å, where V had 4 O at 1.73 Å. At a charge of +1, it has 5 O at 1.61 to 1.79 Å, where V had 4 O at 1.73 Å, and lies 0.6 Å off the site, and one O atom has moved 0.9 Å towards the defect's site. At a charge of 0 the defect has the localised hole. 66% of its orbital is on one O, with 11% on another O nearby. The first O's bond to Si, of 1.66 Å, lengthens by 0.05 Å, its 2 bonds to Sc, of 2.16 to 2.25 Å, lengthen by 0.16 Å, and its bond to V, of 2.68 Å, lengthens by 0.13 Å.", "At a charge of 0 the defect can capture an electron from the conduction-band bottom, which frees 3.11 eV. The atoms then move, by 2.0 amu^½ Å in mass-weighted distance, and give 1.04 eV to phonons, so the emission peaks at 2.07 eV. Of that relaxation, 0.27 eV is the correction for the cell's size, mostly for the ions' polarisation beyond it. The motion and its forces are only those within the cell. By the forces that set off that motion, the phonons' mean energy is 61 meV, and so the Huang–Rhys factor is 17. That makes the band 0.59 eV wide at half its height in the cold, and 0.65 eV at 300 K. The two states' parabolas cross 1.0 eV up, which is the classical barrier to capture without light. Any error in HSE06's gap passes into these energies. Stiff modes rule the phonons' mean energy, so the Huang–Rhys factor is a lower bound. The electron is taken from its band's edge, though by this method it first traps itself in this crystal, by 0.53 eV, which would lower the zero-phonon line by as much. In our tests in GaN, this method's emission peaks were 0.15 to 0.9 eV too low.", "By this method a hole also traps itself in the perfect crystal, by perhaps 0.25 eV, so no more than the rest of its depth binds it to the defect.", "O₂ is taken as no richer than at 1000 K and 1 bar, and all else is at 0 K. With the Fermi level less than 0.94 eV below the conduction-band bottom its energy is below zero, so it would form until it had pushed the Fermi level back.", "The charge 0 is stable by only 0.07 eV, which is within this method's error, so it may not be stable at all. This Si has no valence electron left to give once the defect's charge is −1, so at +1 the further holes are on the host's atoms, some of which may have formed a new bond. Only the nearest neighbours are listed, so longer bonds may be left out. In such a compound of V, HSE06's gap may be too wide as well as too narrow, and the levels' depths err with it. The edges' error also passes into the formation energies of charged states, and of those with a shallow or localised carrier.", "With two or more holes, this defect may have a lower structure than the search found, since two O atoms can then bond, and not every pair was tried. So the values that this is likeliest to change aren't given, and the others are for the structures that were found.", "The remaining notes are on the crystal's structure and ground state.", "The crystal lies 24 meV per atom above another structure of this formula, a measured one (COD 4501809) in space group I4_1/amd."]}, "run_times": {"this_property": ["Our DFT code, r²SCAN single point, 6 runs: from 4 s (12 atoms, 75 k-points) to 68 s (96 atoms, 1 k-point) on 4 vCPUs, summing to 3.0 min.", "Our DFT code, HSE06 single point with band energies (12 atoms, 75 k-points, bands at 1 k-point): 24 s on 16 vCPUs (AMD EPYC).", "Our DFT code, r²SCAN single point with band energies, 2 runs (12 atoms, 147 k-points): 5 s (bands at 18 k-points) and 6 s (bands at 4 k-points) on 4 vCPUs.", "Our DFT code, r²SCAN DFPT Γ-point phonons, permittivity and Born charges with their ground state (12 atoms, 128 k-points, further k-points of its own for the field's response): 15 s on 16 vCPUs (AMD EPYC).", "pydefect, finite-size charge corrections, 13 runs: 2 to 6 s each on 4 vCPUs (AMD EPYC), summing to 41 s.", "Its runs, timed or not, include those on the perfect crystal, and any on an element, but not those behind its hull of competing phases."]}}